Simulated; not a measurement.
{"step": "BHN(C(CH3)(NCH(CH3)2))(CH(CH3)2)* → iPr-amd* + BH*", "abbreviations": {"iPr-amd": "N,N'-diisopropylacetamidinate, C8H17N2"}, "face": "Co(0001)", "about": "Part of a network of reactions for the thermal atomic layer deposition of Co on itself. The slab was cut from the crystal at rev-vdW-DF2's lattice (a = 2.478, c = 4.003 Å), and is 6.0 Å thick, with its lowest 50% of atoms held. It's a magnet in rev-vdW-DF2, with up to 1.7 μB on an atom, and the learned potentials that proposed its structures take no spin. In rev-vdW-DF2's tests of this slab with Cl, CO and an adatom, a finer k-mesh than the energies' moved an energy of adsorption by up to 0.02 eV (1.2%), a wider cell (where the site was the same) by 0.01 eV (0.7%), and more held layers by 0.02 eV (0.9%), where the percentages are of those energies' mean size. r²SCAN+rVV10 makes the clean slab a stronger magnet than rev-vdW-DF2 does (1.80 μB an atom against 1.67), and can stand apart on it: counted from CH₄ and H₂, it puts a C atom 0.67 eV higher, against at most 0.13 on the pure metals without spin.", "method": "Plane-wave PAW DFT in our DFT code. rev-vdW-DF2 made the structures and vibrations, from starts that learned potentials proposed, and r²SCAN+rVV10, optB88-vdW and RPBE are single points on those structures. optB88-vdW is close kin to rev-vdW-DF2, so their agreement shows little, and RPBE has no dispersion, so it binds large fragments too weakly. A star marks what is adsorbed. Each fragment is alone in its cell on a clean face, where a film that grows is crowded and rough. Energies are electronic, with no zero-point energy unless they say so. The slab is Co100, with its lowest 50 atoms held, in a cell of 1.33 nm² by 25 Å, with a dipole correction. Its k-mesh is 2×2 shifted for structures and 2×2 shifted for energies, which are extrapolated from a Gaussian smearing of 0.2 eV. Each energy had a search for lower electronic states. rev-vdW-DF2's also tested for a magnet, and the other methods have spin only where it found one. Wavenumbers are with the slab held still, so by the reduced mass the stretch of a bond to one of its atoms is too low, by up to about half where that atom is much the lighter. Reactants and products are each at their lowest found, and apart, from runs that aren't among those timed here. Atoms count as bonded within 1.22 times the sum of their covalent radii plus 0.1 Å, and hollows of different stacking aren't told apart.", "search": "The learned potential PET-MAD began 18 scans and 40 guesses with the bonds half made, and refined the lowest, which it also tried at 24 other places. Another learned potential climbed from 32 copies of the lowest tops. DFT tried 4 of the lowest paths, and a lower one may exist. Moves between sites and conformers are taken to be faster than the step. One calculator jumped between all these structures, which is the likely cause of any warning on its trajectory's energy.", "known_errors": ["Against 15 barriers of small molecules on Ru, Rh, Ir and NiAl, derived from measurements (three are those of functionals that match molecular beams, one of them RPBE), the mean absolute error was 0.41 eV (46% of the mean size) in rev-vdW-DF2, 0.50 (55%) in r²SCAN+rVV10, 0.35 (39%) in optB88-vdW and 0.16 (18%) in RPBE. On average rev-vdW-DF2 put the 7 from the gas 0.56 eV (77%) too low, the 5 splittings on the surface 0.29 eV (31%) too low and the 3 recombinations 0.28 eV (22%) too high. In rev-vdW-DF2, 29 differences between them of over 0.2 eV (0.87 on average) were 58% off, and 86% had the right sign. So rev-vdW-DF2 missed our pass mark (0.2 eV and 25%, with differences under 50% off and 85% right in sign). RPBE met it. Trends between faces are barely tested. No measured case had a halogen, a precursor or a large ligand, or was on Mo or a silicide.", "A random 162 steps were searched again on PET-MAD alone, about three times as hard and from another seed. In rev-vdW-DF2 its top was over 0.1 eV lower (about 14% of a typical barrier) in 24, and that much higher in 11. Only 10 of the lower ones were converged saddles that lead to the products, and those were at most 0.5 eV lower.", "As a test of the program alone, VASP made r²SCAN+rVV10 single points on the same structures for 1099 steps of smaller fragments without spin. Its barriers differed from our DFT code's by a mean 0.004 eV (0.6% of their mean size), and by at most 0.03."], "outcome": "The top is a saddle that was converged on DFT's forces, with a negative curvature along its mode. DFT relaxations from its two sides gave the structures before and after it. Those could stop at 0.05 eV/Å, so either may be a shelf and no true minimum.", "top_above_the_reactants_eV": {"rev-vdW-DF2": 1.18, "r²SCAN+rVV10": 1.14, "optB88-vdW": 1.17, "RPBE": 1.61, "range": "0.47 eV, 37% of their mean size (0.04 eV without RPBE)"}, "reaction_energy_eV": {"rev-vdW-DF2": 0.69, "r²SCAN+rVV10": 0.78, "optB88-vdW": 0.66, "RPBE": 0.99, "range": "0.33 eV, 42% of their mean size (0.12 eV without RPBE)", "signs": "agree"}, "rates": {"about": "By transition-state theory, at kT/h over the highest in free energy of the top and the two sides, with no tunnelling, diffusion or count of equivalent paths. Where two fragments meet, a constant is per site, and is to be multiplied by both coverages. The adsorbate's atoms vibrate harmonically on a rigid slab, with imaginary modes and those under 50 cm⁻¹ raised to that, which understates the entropy of what is loosely bound.", "°C": [200, 300, 400], "forward": {"rev-vdW-DF2_zero_point_change_to_the_top_eV": -0.05, "rev-vdW-DF2_prefactor_over_the_top_at_300_°C_per_s": "3.2e+12", "log10_rate_constant_per_s": {"rev-vdW-DF2": [0.4, 2.6, 4.1], "r²SCAN+rVV10": [0.8, 2.9, 4.4], "optB88-vdW": [0.5, 2.6, 4.2], "RPBE": [-4.1, -1.2, 0.9], "range": [4.9, 4.1, 3.5], "range_without_RPBE": [0.4, 0.3, 0.3]}}, "backward": {"rev-vdW-DF2_zero_point_change_to_the_top_eV": 0.0, "rev-vdW-DF2_prefactor_over_the_top_at_300_°C_per_s": "2.3e+12", "log10_rate_constant_per_s": {"rev-vdW-DF2": [7.0, 8.0, 8.6], "r²SCAN+rVV10": [8.4, 9.1, 9.6], "optB88-vdW": [6.8, 7.8, 8.5], "RPBE": [5.7, 6.9, 7.7], "range": [2.7, 2.2, 1.9], "range_without_RPBE": [1.6, 1.3, 1.1]}}}, "in_rev-vdW-DF2": {"apart": {"BHN(C(CH3)(NCH(CH3)2))(CH(CH3)2)*": "B to 3 Co; H to 1 Co; N to 1 Co", "BH*": "B to 3 Co", "iPr-amd*": "N to 2 Co; H to 1 Co; N to 1 Co"}, "along_the_path": {"before": {"eV_against_the_top_on_the_structures_mesh": -1.03, "parting_B1–N3_Å": 1.46, "bonded": "B to 3 Co; H to 1 Co; N to 1 Co"}, "top": {"eV_against_the_top_on_the_structures_mesh": 0.0, "parting_B1–N3_Å": 2.11, "bonded": "B to 3 Co; N to 1 Co; N to 2 Co"}, "after": {"eV_against_the_top_on_the_structures_mesh": -0.28, "parting_B1–N3_Å": 3.49, "bonded": "B to 3 Co; N to 1 Co; N to 2 Co; H to 1 Co"}}, "at_the_top": {"bonds_to_the_slab_Å": {"B1–Co(s)": [1.96, 2.02, 2.05], "N3–Co(s)": [1.99], "N9–Co(s)": [2.16, 2.2]}, "own_bonds_Å": {"B1–H2": 1.2, "N3–C4": 1.34, "C4–C5": 1.51, "C4–N9": 1.36, "N9–C10": 1.5, "C10–C12": 1.53, "C10–C16": 1.53, "N3–C20": 1.5, "C20–C22": 1.53, "C20–C26": 1.53}, "bader_charge_e": -0.44, "bader_charges_e": {"B1": 0.57, "N3": -1.09, "C4": 0.96, "C5": 0.02, "N9": -1.08, "C10": 0.31, "C12": 0.01, "C16": 0.01, "C20": 0.31, "C22": 0.01, "C26": 0.02}, "work_function_eV": {"clean": 5.22, "with_it": 3.95}, "d_band_centre_of_the_bonded_atoms_when_clean_eV": -1.39, "moment_of_the_cell_μB": {"clean": 165.6, "with_it": 163.97}, "largest_move_of_a_slab_atom_Å": 0.19, "wavenumbers_cm-1": "177i 63 69 78 93 120 130 148 161 165 175 190 200 224 242 271 274 303 313 333 395 402 410 435 461 507 516 563 570 690 744 778 798 858 883 891 903 931 932 981 1004 1014 1096 1101 1109 1112 1141 1155 1198 1228 1294 1307 1340 1348 1356 1366 1370 1391 1399 1417 1421 1422 1429 1434 1436 1443 1448 1461 1468 2523 2603 2675 2916 2928 2932 2950 2978 2985 2992 2992 3012 3012 3022 3024 3026 3070 3109", "structure_Å": "B1 0.00 0.00 1.43; H2 -0.23 -0.42 2.54; N3 1.55 1.26 2.11; C4 2.55 0.59 2.70; C5 2.81 0.77 4.17; H6 3.09 -0.18 4.65; H7 1.94 1.16 4.69; H8 3.65 1.47 4.33; N9 3.31 -0.24 1.94; C10 4.36 -1.08 2.61; H11 4.90 -1.58 1.76; C12 5.47 -0.33 3.35; H13 6.39 -0.94 3.31; H14 5.70 0.63 2.85; H15 5.25 -0.14 4.41; C16 3.79 -2.28 3.36; H17 3.09 -2.83 2.72; H18 3.27 -2.02 4.29; H19 4.62 -2.96 3.62; C20 0.90 2.44 2.77; H21 0.37 2.94 1.92; C22 1.88 3.49 3.29; H23 2.76 3.57 2.63; H24 2.21 3.31 4.32; H25 1.38 4.48 3.27; C26 -0.24 2.14 3.75; H27 0.07 1.56 4.63; H28 -1.05 1.59 3.24; H29 -0.65 3.09 4.10; Co(s) 0.13 -1.32 -0.02; Co(s) -1.15 0.87 0.02; Co(s) 1.30 0.94 0.16; Co(s) 2.59 -1.23 0.16; Co(s) 3.86 0.84 0.10"}}, "notes": ["Whatever has over nine atoms other than H is in a wider cell than the rest. Each energy is taken against its own cell's clean slab."], "doubts": ["Some of these results are doubtful; see the notes after them."], "notes_on_the_results": {"doubts": ["BHN(C(CH3)(NCH(CH3)2))(CH(CH3)2)* changes the cell's moment by -2.0 μB in rev-vdW-DF2, but by +0.4 in r²SCAN+rVV10, so their magnetic states may differ."]}, "run_times": ["a search for a fragment's poses with the learned potential PET-MAD (129 atoms): 961 s on 16 vCPUs (AMD EPYC).", "a search for a step's saddles with the learned potential PET-MAD (129 atoms): 1,106 s on 16 vCPUs (Intel Xeon).", "rev-vdW-DF2 search for a saddle and its ends in our DFT code, with the learned potential PET-MAD choosing the steps, 2 runs (129 atoms): 1,974 to 4,999 s each on 16 vCPUs (AMD EPYC, Intel Xeon).", "rev-vdW-DF2 relaxation of a slab in our DFT code (100 atoms): 225 s on 16 vCPUs (AMD EPYC).", "rev-vdW-DF2 single point on a slab in our DFT code, with a search for lower electronic states, 3 runs (100 to 129 atoms): 456 to 685 s each on 16 vCPUs (AMD EPYC, Intel Xeon).", "r²SCAN+rVV10 single point on a slab in our DFT code, with a search for lower electronic states, 2 runs (100 to 129 atoms): 836 to 854 s each on 16 vCPUs (AMD EPYC, Intel Xeon).", "optB88-vdW single point on a slab in our DFT code, with a search for lower electronic states, 2 runs (100 to 129 atoms): 289 to 604 s each on 16 vCPUs (AMD EPYC, Intel Xeon).", "RPBE single point on a slab in our DFT code, with a search for lower electronic states, 2 runs (100 to 129 atoms): 297 to 474 s each on 16 vCPUs (AMD EPYC, Intel Xeon).", "searches for saddles and their ends with a learned potential, and not DFT (129 atoms): 31 s on one shared H100.", "rev-vdW-DF2 force constants of an adsorbate by finite differences in our DFT code, 5 runs (129 atoms): 1,721 to 3,584 s each on 16 vCPUs (AMD EPYC, Intel Xeon)."]}